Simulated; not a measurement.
{"formula": "Ba2Zn", "space_group": "I4/mmm", "property": "surface energy and work function", "of": {"face": "(0 0 1)", "termination": "Ba, with Zn at 1.89 Å beneath it as cut"}, "method": {"name": "r²SCAN+rVV10 on a slab", "program": "dft", "known_error": "In our r²SCAN tests, work functions were 0.2 eV too low on average and up to 0.7 (37 faces of 16 crystals), and five elements' mean surface energies within 21% of measurement; compounds' are untested."}, "notes": ["The surface stress is rough: in our test on one face of a metal, it went from 0.8 to 1.9 N/m with the mesh and the thickness.", "Layers, chains or molecules can stay where the learned potential left them, with forces under the limit, so the outer atoms' moves are unsure.", "The cut breaks no bond between nearest neighbours.", "The slab is bare and stoichiometric. A learned potential (PET-OMat) chose its cut and starting positions, from which r²SCAN+rVV10 relaxed it. A reconstruction may have been missed, and no other thickness was tried."], "values": {"surface_energy_J_per_m2": 0.33, "cleavage_energy_meV_per_A2": 41.7, "work_function_eV": 2.67, "tensile_surface_stress_averaged_over_directions_N_per_m": 0.3, "outer_atoms_move_out_from_slab_middle_A": {"Ba": 0.04}}, "structure": {"cell": {"a": 4.111, "c": 15.045}, "sites": [["Ba", "4e", 0, 0, 0.3744], ["Zn", "2a", 0, 0, 0]], "relaxed_in": "r²SCAN+rVV10", "starting_structure": "a calculated one from the Materials Project", "slab": {"atoms": 6, "thickness_A": 15.0, "surface_cell": {"a": 4.11, "b": 4.11, "gamma": 90.0}}}, "ground_state": {"method": "r²SCAN+rVV10", "program": "dft", "energy_above_hull_meV_per_atom": 0, "magnetic_order": "none"}, "run_times": {"this_property": ["The learned potential PET-OMat, first guess at the structure, which DFT may not use (3 atoms): 7 s on 4 vCPUs (Intel Xeon).", "The learned potential PET-OMat, screening and relaxations of candidate slabs, 3 runs (at most 96 atoms): from 15 s (1 face) to 65 s (13 faces) on 16 vCPUs, summing to 1.7 min.", "r²SCAN+rVV10 relaxation in a fixed cell (6 atoms, 81 k-points, cell with vacuum, 3 steps): 22 s on 4 vCPUs (AMD EPYC).", "r²SCAN+rVV10 relaxation in a fixed cell, 3 runs (cell with vacuum): from 24 s (12 atoms, 36 k-points, 4 steps) to 83 s (24 atoms, 27 k-points, 8 steps) on 16 vCPUs (AMD EPYC), summing to 2.3 min.", "r²SCAN+rVV10 single point, 4 runs: from 20 s (6 atoms, 196 k-points, cell with vacuum) to 67 s (3 atoms, 1,764 k-points) on 4 vCPUs (AMD EPYC), summing to 3.1 min.", "r²SCAN+rVV10 single point, 4 runs: from 18 s (12 atoms, 98 k-points, cell with vacuum) to 59 s (24 atoms, 56 k-points, cell with vacuum) on 16 vCPUs (AMD EPYC), summing to 2.0 min.", "Together these used 1.9 vCPU-hours.", "These runs were for 4 cuts of its faces together."]}}